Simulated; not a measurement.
{"formula": "K3CeCr2O8", "space_group": "Cm", "property": "relaxed structure and formation energy", "method": {"name": "r²SCAN+U (U = 1 eV on Ce and 1 eV on Cr)", "program": "dft", "known_error": "On oxides and halides of Ce and uranium in our tests, it missed measured formation enthalpies by 0.04 eV per atom on average."}, "notes": ["A learned potential took the relaxation's first steps, and DFT finished it. No distortion of lower symmetry was looked for, except any that an order of spins or orbitals brings, so the crystal may be unstable against one.", "The hull is built from a list of measured and predicted phases of these elements, in the same method. Most of those were relaxed by a learned potential and then loosely by DFT, which in a few left the potential's cell as it was.", "The energies of the metals with a U, and of O₂, F₂ and Cl₂, each have a shift that is fitted to measured formation enthalpies.", "A label such as K1 counts that element's sites, in the structure's order.", "The formation energy is relative to bcc K, Ce's fitted energy, Cr's fitted energy and O₂'s fitted energy.", "r²SCAN+U can choose the wrong magnetic order, or give one to a crystal that really has none.", "With a U, an order of the d orbitals can distort a crystal far more than it really does."], "caution": "Some of these results are doubtful; see the notes after them.", "structure": {"cell": {"a": 10.28, "b": 5.935, "c": 7.549, "beta": 90.59}, "sites": [["K", "2a", 0, 0, 0], ["K", "2a", 0.3121, 0, 0.6789], ["K", "2a", 0.6439, 0, 0.3248], ["Ce", "2a", 0.9771, 0, 0.4937], ["Cr", "2a", 0.3085, 0, 0.2316], ["Cr", "2a", 0.6433, 0, 0.7728], ["O", "2a", 0.155, 0, 0.3426], ["O", "2a", 0.287, 0, 0.0154], ["O", "2a", 0.6201, 0, 0.9846], ["O", "2a", 0.7985, 0, 0.6945], ["O", "4b", 0.065, 0.2677, 0.681], ["O", "4b", 0.3903, 0.2409, 0.3235]], "relaxed_in": "r²SCAN+U (U = 1 eV on Ce and 1 eV on Cr)", "before_relaxation": {"source": "a calculated one from the Alexandria database", "space_group": "P-3m1", "cell": {"a": 6.016, "c": 7.7}, "sites": [["K", "1a", 0, 0, 0], ["K", "2d", "1/3", "2/3", 0.3167], ["Ce", "1b", 0, 0, 0.5], ["Cr", "2d", "1/3", "2/3", 0.7633], ["O", "2d", "1/3", "2/3", 0.9799], ["O", "6i", 0.1746, 0.8254, 0.673]]}}, "values": {"formation_energy_eV_per_atom": -2.361, "energy_above_hull_meV_per_atom": 102, "band_gap_eV": 0.28, "gap_is_direct": false, "least_direct_gap_eV": 0.46, "density_g_per_cm3": 3.53, "volume_Å3_per_atom": 16.45, "magnetic_order": "ferromagnetic", "kind_of_order_is_decided_in_this_method": false, "net_moment_μB_per_formula_unit": 3.0, "dimensions_of_bonding": 3, "is_polar": true, "nearest_neighbours_Å": {"Cr–O": 1.62, "Ce–O": 2.16, "K–O": 2.56}, "neighbours": {"K1": "9 O at 2.95 to 3.22 Å [2 more O at 3.69 Å]", "K2 and K3": "10 O (1 at 2.56 to 2.58 and 9 at 2.94 to 3.20 Å)", "Ce": "6 O at 2.16 to 2.39 Å [CeO₆ octahedron, uneven bonds, angles 85 to 93°]", "Cr1": "4 O (1 at 1.64 and 3 at 1.79 Å) [CrO₄ tetrahedron, angles 103 to 116°]", "Cr2": "4 O (1 at 1.62, 1 at 1.71 and 2 at 1.74 Å) [CrO₄ tetrahedron, angles 105 to 119°]", "O1, O4, O5 and O6": "1 Cr at 1.71 to 1.79 Å, 1 Ce at 2.16 to 2.39 Å and 4 K at 2.94 to 3.20 Å", "O2": "1 Cr at 1.64 Å and 2 K at 2.56 and 2.95 Å", "O3": "1 Cr at 1.62 Å and 3 K (1 at 2.58 and 2 at 3.22 Å)"}, "shortest_distances_of_other_pairs_Å": {"K–Cr": 3.38, "K–Ce": 3.64, "Ce–Cr": 3.96}, "lowest_mixture_of_other_formulas": [{"formula": "K2CrO4", "space_group": "Pnma", "share_of_atoms": 0.357, "formation_energy_eV_per_atom": -2.085, "structure_is_from": "the Materials Project"}, {"formula": "K3CrO4", "space_group": "Pnma", "share_of_atoms": 0.245, "formation_energy_eV_per_atom": -2.002, "structure_is_from": "Alexandria"}, {"formula": "CeO2", "space_group": "Fm-3m", "share_of_atoms": 0.214, "formation_energy_eV_per_atom": -3.768, "structure_is_from": "the Materials Project"}, {"formula": "KCr3O5", "space_group": "C2/m", "share_of_atoms": 0.184, "formation_energy_eV_per_atom": -2.288, "structure_is_by_analogy": true}], "energy_above_that_mixture_meV_per_atom": 102}, "notes_on_the_results": {"notes": ["The crystal's relaxation began in space group P-3m1 with 14 atoms in the primitive cell, and didn't keep that symmetry.", "Through its 6 O, Ce shares corners with 6 Cr. Through its 4 O, each Cr shares corners with 3 Ce. That count leaves out K.", "No other structure of this formula was found to lie lower.", "The magnetic order is undecided, since the lowest states are too close to rank with confidence.", "Occupations of the f and d shells' natural orbitals, out of 1 for each spin, with U = 1 eV on Ce and 1 eV on Cr: Ce, majority 0.17, 0.15, 0.11, 0.09, 0.06, 0.05, 0.00 and minority 0.08, 0.07 × 2, 0.03 × 3, 0.00; Cr2, majority 0.94, 0.45 × 2, 0.42, 0.37 and minority 0.39, 0.38, 0.36, 0.33, 0.26; Cr1, majority 0.93, 0.92, 0.42, 0.37, 0.36 and minority 0.33, 0.32, 0.31, 0.20, 0.18.", "The electrons with a U may settle in several states, and this is the lowest that a search found in this cell. The orbitals with a U have less symmetry than the starting structure, and the atoms were free to follow.", "The band gap is indirect, from the zone-boundary point k = (0.5, 0.5, −0.5) to Γ. Both edges of the gap belong to the majority spin. The least direct gap within one spin lies at the zone-boundary point k = (0.5, 0.5, −0.5). Here k is in the reciprocal axes of the conventional cell.", "In our tests on oxides of tetravalent or pentavalent Cr, so narrow a gap in r²SCAN with a U was typically a quarter of HSE06's. So it may be several times too narrow, though the only one that we could set against measurement was too wide."]}, "run_times": {"relaxation_and_ground_state": ["The learned potential PET-OMat, first guess at the structure, which DFT may not use (14 atoms): 6 s on 4 vCPUs (AMD EPYC).", "r²SCAN+U single point, 20 runs (14 atoms): from 29 s (48 k-points, spin-polarised) to 2.9 min (72 k-points, spin-polarised, light settings) on 4 vCPUs (Intel Xeon), summing to 31 min.", "r²SCAN+U single point, 20 runs (spin-polarised): from 23 s (28 atoms, 30 k-points, light settings) to 52 min (56 atoms, 64 k-points) on 16 vCPUs, summing to 73 min.", "r²SCAN+U search for the lowest filling of the orbitals, 3 runs (14 atoms, spin-polarised, light settings): from 44 s (16 k-points) to 4.5 min (18 k-points) on 4 vCPUs (Intel Xeon), summing to 7.3 min.", "r²SCAN+U relaxation, 5 runs (spin-polarised): from 2.6 min (14 atoms, 90 k-points, 8 steps) to 28 min (28 atoms, 45 k-points, 28 steps) on 16 vCPUs (Intel Xeon), summing to 65 min.", "r²SCAN+U relaxation, unconverged (56 atoms, 24 k-points, spin-polarised, 30 steps): 1.7 h on 16 vCPUs (Intel Xeon).", "r²SCAN+U single point with band energies, 2 runs (14 atoms, 256 k-points, spin-polarised): 2.4 min (bands at 168 k-points) and 2.7 min (bands at 58 k-points) on 16 vCPUs (Intel Xeon).", "Together these used 69 vCPU-hours."]}}